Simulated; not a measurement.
{"fragment": "cyclo[CH2CHCHCHCHCH]", "formula": "C6H7", "face": "Rh(100)", "about": "Part of a network of reactions for the thermal atomic layer deposition of Rh on itself. The slab was cut from the crystal at rev-vdW-DF2's lattice (a = 3.811 Å), and is 7.6 Å thick, with its lowest 60% of atoms held. In rev-vdW-DF2 its surface energy is 14% above that of the lowest face that was tried, (111). In rev-vdW-DF2's tests of this slab with Cl, CO and an adatom, a finer k-mesh than the energies' moved an energy of adsorption by up to 0.01 eV (0.6%), a wider cell (where the site was the same) by 0.007 eV (0.4%), and more held layers by 0.02 eV (1.1%), where the percentages are of those energies' mean size.", "method": "Plane-wave PAW DFT. rev-vdW-DF2 made the structures and vibrations, from starts that learned potentials proposed, and r²SCAN+rVV10, optB88-vdW and RPBE are single points on those structures. optB88-vdW is close kin to rev-vdW-DF2, so their agreement shows little, and RPBE has no dispersion, so it binds large fragments too weakly. A star marks what is adsorbed. Each fragment is alone in its cell on a clean face, where a film that grows is crowded and rough. Energies are electronic, with no zero-point energy unless they say so. The slab is Rh80, with its lowest 48 atoms held, in a cell of 1.16 nm² by 25 Å, with a dipole correction. Its k-mesh is 2×2 shifted for structures and 3×3 for energies, which are extrapolated from a Gaussian smearing of 0.2 eV. Each energy had a search for lower electronic states. rev-vdW-DF2's also tested for a magnet, and the other methods have spin only where it found one. Free molecules and solids were relaxed in rev-vdW-DF2 too, in cells and meshes of their own, and each method has one cutoff for them and the slab. Atoms count as bonded within 1.22 times the sum of their covalent radii plus 0.1 Å, and hollows of different stacking aren't told apart. Wavenumbers are with the slab held still, so by the reduced mass the stretch of a bond to one of its atoms is too low, by up to about half where that atom is much the lighter.", "search": "The learned potential PET-MAD relaxed 112 starts, which were made by docking it at random sites. It then tried 96 changes to the lowest. Another learned potential relaxed 144 more starts. DFT relaxed 3 of the proposed structures.", "known_errors": ["Against 9 binding energies of H, O and small molecules on Ru, Rh and Ir, derived from measurements, the mean absolute error was 0.33 eV (29% of the mean size) in rev-vdW-DF2, 0.49 (43%) in r²SCAN+rVV10, 0.33 (29%) in optB88-vdW and 0.29 (25%) in RPBE. In rev-vdW-DF2, all of them were too strong. RPBE's error is mostly that of NH₃ and two alkanes, which it binds too weakly or not at all. In rev-vdW-DF2, 7 differences between them of over 0.2 eV (0.61 on average) were 25% off, and 100% had the right sign. So rev-vdW-DF2 missed our pass mark (0.2 eV and 25%, with differences under 50% off and 85% right in sign). Trends between faces are barely tested. No measured case had a halogen, a precursor or a large ligand, or was on Mo or a compound.", "A random 75 early fragments were searched again, about three times as hard and from another seed. In rev-vdW-DF2 that found a state over 0.1 eV lower (3% of a mean formation energy) in 6 of them, by at most 0.8 eV. The larger ones among them had had about 50 to 65 starts on PET-MAD, where later ones have 112."], "first_starts_that_became_something_else_on_PET-MAD": {"cyclo[CCH2CHCHCHCH]* + H*": 10, "cyclo[CCHCH2CHCHCH]* + H*": 8, "cyclo[CCHCHCH2CHCH]* + H*": 5, "cyclo[CH(CH)CH2CHCHCH]*": 1, "others": 1}, "formation_energy_eV": {"reaction": "6 CH4(g) → cyclo[CH2CHCHCHCHCH]* + 8.5 H2(g)", "rev-vdW-DF2": 3.75, "r²SCAN+rVV10": 4.2, "optB88-vdW": 3.81, "RPBE": 6.13, "range": "2.38 eV, 53% of their mean size (0.45 eV without RPBE)", "signs": "agree"}, "in_rev-vdW-DF2": {"bonded": "C to 2 Rh; C to 1 Rh (×4)", "bonds_to_the_slab_Å": {"C1–Rh(s)": [2.48, 2.48], "C3–Rh(s)": [2.17], "C5–Rh(s)": [2.12], "C10–Rh(s)": [2.12], "C12–Rh(s)": [2.17]}, "own_bonds_Å": {"C1–C3": 1.44, "C3–C5": 1.47, "C5–C7": 1.52, "C7–C10": 1.52, "C1–C12": 1.44, "C10–C12": 1.47}, "bader_charge_e": -0.16, "bader_charges_e": {"C1": -0.09, "C3": -0.09, "C5": -0.08, "C7": 0.05, "C10": -0.08, "C12": -0.09}, "work_function_eV": {"clean": 5.37, "with_it": 4.58}, "d_band_centre_of_the_bonded_atoms_when_clean_eV": -1.69, "largest_move_of_a_slab_atom_Å": 0.08, "wavenumbers_cm-1": "59 103 109 266 288 374 397 484 532 533 585 751 765 770 821 870 885 898 907 962 996 1043 1082 1118 1139 1216 1287 1321 1337 1365 1389 1403 2790 2955 2975 2976 3009 3011 3084", "poses_and_their_eV_above_it_on_the_structures_mesh": [["C to 2 Rh; C to 1 Rh (×4)", 0.0], ["C to 1 Rh (×5)", 0.0], ["C to 1 Rh (×5); H to 1 Rh", 0.16]], "structure_Å": "C1 0.00 0.00 2.14; H2 0.00 -1.04 2.48; C3 -1.26 0.71 2.10; H4 -2.14 0.19 2.50; C5 -1.26 2.17 2.11; H6 -2.19 2.60 2.51; C7 0.00 2.81 2.68; H8 0.00 3.90 2.52; H9 0.00 2.66 3.78; C10 1.26 2.18 2.11; H11 2.19 2.61 2.51; C12 1.25 0.71 2.10; H13 2.14 0.19 2.50; Rh(s) -1.36 -0.06 0.08; Rh(s) 1.37 -0.06 0.08; Rh(s) -1.36 2.62 0.05; Rh(s) 1.36 2.62 0.05"}, "run_times": ["a search for a fragment's poses with the learned potential PET-MAD (93 atoms): 1,133 s on 16 vCPUs (Intel Xeon).", "relaxations with a learned potential, and not DFT (93 atoms): 16 s on one shared H100.", "rev-vdW-DF2 relaxation of a slab, 4 runs (80 to 93 atoms): 67 to 388 s each on 16 vCPUs (AMD EPYC, Intel Xeon).", "rev-vdW-DF2 single point on a slab, with a search for lower electronic states, 3 runs (80 to 93 atoms): 36 to 509 s each on 16 vCPUs (AMD EPYC).", "r²SCAN+rVV10 single point on a slab, with a search for lower electronic states, 2 runs (80 to 93 atoms): 157 to 224 s each on 16 vCPUs (AMD EPYC).", "optB88-vdW single point on a slab, with a search for lower electronic states, 2 runs (80 to 93 atoms): 129 to 136 s each on 16 vCPUs (Intel Xeon).", "RPBE single point on a slab, with a search for lower electronic states, 2 runs (80 to 93 atoms): 82 to 153 s each on 16 vCPUs (Intel Xeon).", "rev-vdW-DF2 force constants of an adsorbate by finite differences in the DFT code, 3 runs (93 atoms): 495 to 1,271 s each on 16 vCPUs (AMD EPYC, Intel Xeon)."]}